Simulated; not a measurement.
{"formula": "Cs3BiO3", "space_group": "P2_13", "property": "surface energy and band edges", "of": {"face": "(1 1 1)", "terminations": ["3 Cs, with 3 Cs at 1.26 Å beneath it as cut", "Cs, with Cs at 1.20 Å beneath it as cut"]}, "method": {"name": "r²SCAN+rVV10 on a slab", "program": "dft"}, "notes": ["The cut isn't flat, but goes round some atoms.", "The cut breaks 10.4 Cs–O (2.85 to 3.21 Å) bonds per nm², for the two new faces together.", "The slab's two sides differ, so its energy and stress are their means, and any pair of numbers is in the order of the terminations.", "The slab is bare and stoichiometric. A learned potential (PET-OMat) chose its cut.", "The values leave out spin–orbit coupling.", "The remaining notes are on the crystal's structure and ground state.", "Without spin–orbit coupling, a wide gap in r²SCAN+rVV10 of an oxide of Bi is typically within about 10% of the measured edge of absorption."], "caution": "Some of these results are doubtful; see the notes after them.", "values": {"mean_surface_energy_J_per_m2": null, "ionisation_energy_eV": null, "electron_affinity_eV": null}, "structure": {"cell": {"a": 9.126}, "sites": [["Cs", "4a", 0.0289, 0.0289, 0.0289], ["Cs", "4a", 0.532, 0.532, 0.532], ["Cs", "4a", 0.7716, 0.7716, 0.7716], ["Bi", "4a", 0.2607, 0.2607, 0.2607], ["O", "12b", 0.0385, 0.255, 0.2979]], "relaxed_in": "r²SCAN+rVV10", "starting_structure": "a calculated one from the Materials Project", "slab": {"atoms": 84, "thickness_A": 15.8, "surface_cell": {"a": 12.91, "b": 12.91, "gamma": 60.0}}}, "ground_state": {"method": "r²SCAN+rVV10", "program": "dft", "energy_above_hull_meV_per_atom": 0, "magnetic_order": "none"}, "notes_on_the_results": {"notes": ["Those differ slightly, which adds to the error of any difference between the runs, and can by itself fail a check.", "As cut, the slab has an electric field inside, from a polar cut or from charge that passes between its sides, and it wasn't relaxed. Another termination of this face needn't have one. Such a field tilts a slab's levels, and makes its energy depend on its thickness. So its figures are unreliable, and none is given as a value.", "The remaining notes are on the crystal's structure and ground state.", "Learned potentials relaxed some other structures of this formula and put them higher, and DFT didn't calculate them, so one may still be lower."], "on_the_method": {"known_error": "None applies, since it gives no value."}}, "run_times": {"this_property": ["The learned potential PET-OMat, first guess at the structure, which DFT may not use (28 atoms): 7 s on 4 vCPUs (Intel Xeon).", "The learned potential PET-OMat, screening and relaxations of candidate slabs, 5 runs: from 2.1 min (at most 128 atoms, 1 face) to 7.5 min (at most 128 atoms, 8 faces) on 16 vCPUs (AMD EPYC), summing to 19 min.", "r²SCAN+rVV10 relaxation in a fixed cell, 6 runs (4 k-points, cell with vacuum): from 36 s (56 atoms, 6 steps) to 2.1 min (84 atoms, 6 steps) on 16 vCPUs, summing to 9.0 min.", "r²SCAN+rVV10 single point, 12 runs: from 26 s (56 atoms, 2 k-points, cell with vacuum) to 6.4 min (168 atoms, 2 k-points, cell with vacuum) on 16 vCPUs (Intel Xeon), summing to 26 min.", "r²SCAN+rVV10 single point, 4 runs (28 atoms): from 31 s (3×3×3 k-mesh) to 68 s (20 k-points) on 4 vCPUs (Intel Xeon), summing to 3.2 min.", "r²SCAN+rVV10 single point (168 atoms, 15 k-points, cell with vacuum): 18 min on 32 vCPUs (Intel Xeon).", "r²SCAN+rVV10 single point with band energies, 3 runs (84 atoms, bands at 12 k-points, cell with vacuum): from 3.3 min (6 k-points) to 3.8 min (9 k-points) on 16 vCPUs (Intel Xeon), summing to 11 min.", "r²SCAN+rVV10 single point with band energies, 2 runs (28 atoms, bands at 1 k-point): 20 s (2×2×2 k-mesh) and 30 s (3×3×3 k-mesh) on 4 vCPUs (Intel Xeon).", "HSE06 single point with band energies (28 atoms, 2×2×2 k-mesh, bands at 1 k-point): 40 s on 16 vCPUs (AMD EPYC).", "HSE06 single point, 3 runs (56 atoms, cell with vacuum): from 88 s (2 k-points) to 3.6 min (4 k-points) on 16 vCPUs (Intel Xeon), summing to 7.5 min.", "r²SCAN+rVV10 single point, 2 runs (84 atoms, cell with vacuum): 4.9 min (4 k-points) and 17 min (25 k-points) on 16 vCPUs (Intel Xeon).", "Together these used 35 vCPU-hours.", "These runs were for 5 cuts of its faces together."]}}